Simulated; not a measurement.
{"formula": "Hf3Nb2Ga3", "space_group": "P6_3/mcm", "property": "surface energy and work function", "of": {"face": "(1 0 -1 1)", "termination": "half a plane of Hf, with Ga at 0.63 Å beneath it as cut"}, "method": {"name": "r²SCAN on a slab", "program": "dft", "known_error": "In our r²SCAN tests, work functions were 0.2 eV too low on average and up to 0.7 (37 faces of 16 crystals), and five elements' mean surface energies within 21% of measurement; compounds' are untested."}, "notes": ["The surface stress is rough: in our test on one face of a metal, it went from 0.8 to 1.9 N/m with the mesh and the thickness.", "The cut leaves half of one plane on each side, and a face that ends in a whole plane can have very different values.", "The cut breaks 14.5 Hf–Ga (2.74 to 2.96 Å), 14.5 Hf–Hf (3.35 to 3.38 Å), 8.7 Hf–Nb (3.32 Å), 8.7 Nb–Ga (2.78 Å), 4.3 Ga–Ga (3.18 Å) and 2.9 Nb–Nb (2.72 Å) bonds per nm², for the two new faces together.", "The slab is bare and stoichiometric. A learned potential (PET-OMat) chose its cut and starting positions, from which r²SCAN relaxed it. A reconstruction may have been missed, and no other thickness was tried.", "The values leave out spin–orbit coupling."], "values": {"surface_energy_J_per_m2": 2.33, "work_function_eV": 3.73, "tensile_surface_stress_averaged_over_directions_N_per_m": 2.0, "outer_atoms_move_out_from_slab_middle_A": {"Hf": -0.3}}, "structure": {"cell": {"a": 7.9, "c": 5.437}, "sites": [["Hf", "6g", 0.2472, 0, 0.25], ["Nb", "4d", "1/3", "2/3", 0], ["Ga", "6g", 0.6039, 0, 0.25]], "relaxed_in": "r²SCAN", "starting_structure": "a measured one from the Crystallography Open Database", "slab": {"atoms": 48, "thickness_A": 12.8, "surface_cell": {"a": 7.9, "b": 9.59, "gamma": 65.7}}}, "ground_state": {"method": "r²SCAN", "program": "dft", "energy_above_hull_meV_per_atom": 0, "magnetic_order": "none"}, "notes_on_the_results": {"notes": ["Another cut of this face gives 2.35 J/m², as the mean of its two sides."]}, "run_times": {"this_property": ["The learned potential PET-OMat, first guess at the structure, which DFT may not use (16 atoms): 8 s on 4 vCPUs (Intel Xeon).", "The learned potential PET-OMat, screening and relaxations of candidate slabs, 3 runs (at most 112 atoms): from 71 s (1 face) to 3.1 min (11 faces) on 16 vCPUs (AMD EPYC), summing to 6.3 min.", "r²SCAN relaxation in a fixed cell, 2 runs (32 atoms, cell with vacuum, 5 steps): 56 s (25 k-points) and 3.2 min (35 k-points) on 4 vCPUs (Intel Xeon).", "r²SCAN relaxation in a fixed cell, 2 runs (cell with vacuum): 32 s (32 atoms, 25 k-points, 4 steps) and 2.0 min (48 atoms, 20 k-points, 7 steps) on 16 vCPUs (AMD EPYC).", "r²SCAN relaxation in a fixed cell (48 atoms, 20 k-points, cell with vacuum, 6 steps): 8 s on one H100 GPU.", "r²SCAN single point, 5 runs: from 20 s (16 atoms, 588 k-points) to 4.1 min (16 atoms, 700 k-points) on 4 vCPUs, summing to 11 min.", "r²SCAN single point (32 atoms, 49 k-points, cell with vacuum): 27 s on 16 vCPUs (AMD EPYC).", "r²SCAN single point, 2 runs (48 atoms, 42 k-points, cell with vacuum): 6 to 7 s each on one H100 GPU.", "Together these used 3.5 vCPU-hours and 21 s of an H100.", "These runs were for 5 cuts of its faces together."]}}